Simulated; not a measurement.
{"formula": "Ba6Bi2IBr3", "space_group": "C2/m", "property": "orbital make-up of the electronic states", "method": {"name": "r²SCAN+rVV10, with Löwdin's projections of the states", "program": "our DFT code", "known_error": "In our tests on 61 crystals, our DFT code and VASP agreed within 0.05 eV on a centre and 1 point on a share nine times in ten, but another choice of orbitals often changes a share by 10 to 60% of itself, and typically moves a centre by 0.1 eV, or by 0.3 for an early metal's d and 0.7 for a metal's p."}, "notes": ["Our DFT code projects the states on free atoms' orbitals, made orthogonal by Löwdin's method, and our own script averages over energy, so counts and shares are approximate.", "A shell's centre is the mean energy of the middle 80% of its filled states, over all its element's atoms, and its marks are the means around their 10% and 90% points. Its count includes its share of the bonds, so a formally empty shell has one too.", "Energies are from the Fermi level, and states are counted down to −17 eV. A shell may have gaps between its marks, so its centre is a mean and needn't be a level. Weight in a distant band can pull a mark far out, and the centre too.", "Densities of states are of both spins, and are converged to about 5%, except beside narrow peaks and in dips. Those at the Fermi level are averaged over about 0.1 eV, so beside a steep edge they take in its tail.", "The rest of the states lies in shells that aren't named, such as most elements' outer s, or in no orbital, as between the atoms. Most metals' empty p shells aren't projected on, so their neighbours' counts and shares take in part of that weight.", "The empty d shell of Ba is projected on for the shares, and not for the counts.", "The d shell of Ba is wide enough to take in part of the neighbours' states, so its weight at the Fermi level can be too high.", "These states are calculated without spin–orbit coupling, which would split Ba 5p, Bi 6p, Br 4p and I 5p."], "values": {"filled_shells": {"Ba 5p": {"electrons_per_atom": 5.9, "centre_eV": -14.95, "lower_mark_eV": -15.3, "upper_mark_eV": -14.6}, "Bi 6s": {"electrons_per_atom": 1.8, "centre_eV": -10.43, "lower_mark_eV": -11.3, "upper_mark_eV": -10.4}, "Bi 6p": {"electrons_per_atom": 5.0, "centre_eV": -1.96, "lower_mark_eV": -2.6, "upper_mark_eV": -1.6}, "I 5p": {"electrons_per_atom": 5.7, "centre_eV": -5.63, "lower_mark_eV": -6.2, "upper_mark_eV": -5.5}, "Br 4p": {"electrons_per_atom": 5.8, "centre_eV": -6.08, "lower_mark_eV": -6.4, "upper_mark_eV": -5.8}}, "states_at_the_fermi_level_per_eV_per_atom": 0.4, "mean_states_per_eV_per_atom_in_ranges_from_the_fermi_level": {"−1.5 to 0 eV": 0.13, "−0.3 to 0 eV": 0.32, "0 to 0.3 eV": 0.51, "0 to 1.5 eV": 0.75}, "shares_at_the_fermi_level_percent": {"Ba 5d": 82, "Bi 6p": 3, "Br 4p": 2, "I 5p": 1, "the rest": 12}, "states_at_the_fermi_level_per_eV_per_atom_of_its_element": {"Ba 5d": 0.66, "Bi 6s": 0.008, "Bi 6p": 0.071, "I 5p": 0.028, "Br 4p": 0.03}}, "structure": {"cell": {"a": 20.913, "b": 4.977, "c": 9.495, "beta": 100.38}, "sites": [["Ba", "4i", 0.1682, 0, 0.5781], ["Ba", "4i", 0.1702, 0, 0.0843], ["Ba", "4i", 0.5007, 0, 0.7396], ["Bi", "4i", 0.3367, 0, 0.6751], ["I", "2a", 0, 0, 0], ["Br", "2c", 0, 0, 0.5], ["Br", "4i", 0.3343, 0, 0.1676]], "relaxed_in": "r²SCAN+rVV10", "starting_structure": "a calculated one from the Alexandria database"}, "ground_state": {"method": "r²SCAN+rVV10", "program": "our DFT code", "energy_above_hull_meV_per_atom": 46, "magnetic_order": "none"}, "notes_on_the_results": {"notes": ["Within 1.5 eV of the Fermi level the density of states, per eV and atom and averaged over about 0.1 eV, is highest (1.17) at the upper end of that range. Unaveraged, it is under 0.002, as in a gap or a very light band, from about −1.33 to −0.83 eV."]}, "run_times": {"this_property": ["Our DFT code, r²SCAN+rVV10 single point with density of states, 2 runs (12 atoms, 256 k-points, 1,372-point k-mesh for the density of states): 2.3 to 2.7 min each on 16 vCPUs (Intel Xeon).", "Of these, the runs added for the analysis of the shells (methods run: r²SCAN+rVV10) used 43 vCPU-minutes.", "Of these, the runs added for the analysis of the Fermi level (methods run: r²SCAN+rVV10) used 36 vCPU-minutes.", "A calculation may also rest on runs that weren't added for it."]}}